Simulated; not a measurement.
{"series": "Zn through sheets with a six-atom hole (one ring) whose 6 rim atoms each carry one H", "what_changes": "the sheet", "about": "These values are gathered from the members' own records, and the series may have further members that aren't given here. A pair of members is compared in the methods that have both. The methods disagree on it if two put it in opposite orders, each by more than any stated margin, and it's otherwise too close to tell if one is within that margin. Signs are counted likewise. A percentage is null where the mean size is within the margin. Agreement between methods doesn't show that they're right.", "quantities": [{"quantity": "the barrier for one neutral atom to pass through, from where it lands on the upper face (0 where it falls into the opening; a low one can hide a deep trap, as it leaves out the energy to get away), in eV", "methods_and_checks": ["Plane-wave PAW DFT in our DFT code, on a neutral, free-standing sheet. r²SCAN+rVV10 (in TaS₂ and NbS₂, rev-vdW-DF2) relaxed the minima and paths, which the learned potential PET-MAD-S 1.6 proposed, and the other functionals are single points at its structures. The barriers are unchecked, as we found no measured one for a metal's passage through a known opening. Against related measurements, mostly on supported sheets or bulk crystals, r²SCAN+rVV10 missed two of our marks. Taking a top under the free atom's energy plus 0.3 eV as passable, it gave 4 of 5 reported outcomes (3 of them inferred with DFT's help), but not the only one that was blocked, Au at bilayer silica. For K on graphene it gave a binding 46% (0.46 eV) stronger, and a height just over 7% lower, than those on graphite, against marks of 25% and 7%. It met our marks on 6 bond lengths in graphene's holes (1.2% off on average; 4 are EXAFS fits of N-doped carbon powders) and on adatoms' sites and magnetism (5 of 6 right, but not Co's site). The search can miss a lower path or minimum. A second one, with other random starts and twice the effort, moved 5 of 58 random cases' barriers by over 0.1 eV: one down by 0.4 eV (53%), and four up by 8 to 14%. Another learned potential led DFT to a barrier over 0.1 eV lower in 2 of 27 (by 4 to 5%), and to such a deeper minimum in 1 of 28 (by 7% of its binding). Cells about twice as large moved 10 barriers by 0.05 eV on average (1.5% of their mean, but 45% of the smallest), and their binding energies by up to 7%, though the cases that depend most on the k-mesh weren't among them. In 4 cases VASP, on the same structures, differed by up to 0.02 eV in the barrier (at most 8%) and up to 0.13 eV in the binding energy (29% of that one)."], "members": [{"member": "graphene", "r²SCAN+rVV10": 1.94, "HSE06+rVV10": 2.18, "rev-vdW-DF2": 1.99, "RPBE": 2.1}, {"member": "monolayer h-BN", "r²SCAN+rVV10": 1.47, "HSE06+rVV10": 1.67, "rev-vdW-DF2": 1.5, "RPBE": 1.55}], "agreement": {"margin": 0.1, "all methods": {"on_each_member's_sign": {"agree": 2, "disagree": 0}, "on_each_pair's_order": {"agree": 1, "disagree": 0}}, "HSE06+rVV10 against r²SCAN+rVV10": {"on_each_member's_sign": {"agree": 2, "disagree": 0}, "on_each_pair's_order": {"agree": 1, "disagree": 0}, "mean_difference": 0.22, "mean_absolute_difference_as_percent_of_the_mean_size": 12.9, "mean_absolute_difference_in_changes_between_members_as_percent_of_their_mean_size": 8.5}, "rev-vdW-DF2 against r²SCAN+rVV10": {"on_each_member's_sign": {"agree": 2, "disagree": 0}, "on_each_pair's_order": {"agree": 1, "disagree": 0}, "mean_difference": 0.04, "mean_absolute_difference_as_percent_of_the_mean_size": 2.3, "mean_absolute_difference_in_changes_between_members_as_percent_of_their_mean_size": 4.3}, "RPBE against r²SCAN+rVV10": {"on_each_member's_sign": {"agree": 2, "disagree": 0}, "on_each_pair's_order": {"agree": 1, "disagree": 0}, "mean_difference": 0.12, "mean_absolute_difference_as_percent_of_the_mean_size": 7.0, "mean_absolute_difference_in_changes_between_members_as_percent_of_their_mean_size": 17.0}}}, {"quantity": "the atom's binding energy in the deepest minimum that was found at the opening with the sheet's atoms in their places, from the free atom (positive where it binds), in eV", "methods_and_checks": ["Plane-wave PAW DFT in our DFT code, on a neutral, free-standing sheet. r²SCAN+rVV10 (in TaS₂ and NbS₂, rev-vdW-DF2) relaxed the minima and paths, which the learned potential PET-MAD-S 1.6 proposed, and the other functionals are single points at its structures. The barriers are unchecked, as we found no measured one for a metal's passage through a known opening. Against related measurements, mostly on supported sheets or bulk crystals, r²SCAN+rVV10 missed two of our marks. Taking a top under the free atom's energy plus 0.3 eV as passable, it gave 4 of 5 reported outcomes (3 of them inferred with DFT's help), but not the only one that was blocked, Au at bilayer silica. For K on graphene it gave a binding 46% (0.46 eV) stronger, and a height just over 7% lower, than those on graphite, against marks of 25% and 7%. It met our marks on 6 bond lengths in graphene's holes (1.2% off on average; 4 are EXAFS fits of N-doped carbon powders) and on adatoms' sites and magnetism (5 of 6 right, but not Co's site). The search can miss a lower path or minimum. A second one, with other random starts and twice the effort, moved 5 of 58 random cases' barriers by over 0.1 eV: one down by 0.4 eV (53%), and four up by 8 to 14%. Another learned potential led DFT to a barrier over 0.1 eV lower in 2 of 27 (by 4 to 5%), and to such a deeper minimum in 1 of 28 (by 7% of its binding). Cells about twice as large moved 10 barriers by 0.05 eV on average (1.5% of their mean, but 45% of the smallest), and their binding energies by up to 7%, though the cases that depend most on the k-mesh weren't among them. In 4 cases VASP, on the same structures, differed by up to 0.02 eV in the barrier (at most 8%) and up to 0.13 eV in the binding energy (29% of that one)."], "members": [{"member": "graphene", "r²SCAN+rVV10": 0.2, "HSE06+rVV10": 0.19, "rev-vdW-DF2": 0.15, "RPBE": -0.11}, {"member": "monolayer h-BN", "r²SCAN+rVV10": 0.16, "HSE06+rVV10": 0.15, "rev-vdW-DF2": 0.11, "RPBE": -0.12}], "agreement": {"margin": 0.1, "all methods": {"on_each_member's_sign": {"agree": 0, "disagree": 2}, "on_each_pair's_order": {"agree": 0, "disagree": 0, "too_close_to_tell": 1}}, "HSE06+rVV10 against r²SCAN+rVV10": {"on_each_member's_sign": {"agree": 2, "disagree": 0}, "on_each_pair's_order": {"agree": 0, "disagree": 0, "too_close_to_tell": 1}, "mean_difference": -0.01, "mean_absolute_difference_as_percent_of_the_mean_size": 5.6, "mean_absolute_difference_in_changes_between_members_as_percent_of_their_mean_size": null}, "rev-vdW-DF2 against r²SCAN+rVV10": {"on_each_member's_sign": {"agree": 2, "disagree": 0}, "on_each_pair's_order": {"agree": 0, "disagree": 0, "too_close_to_tell": 1}, "mean_difference": -0.05, "mean_absolute_difference_as_percent_of_the_mean_size": 27.8, "mean_absolute_difference_in_changes_between_members_as_percent_of_their_mean_size": null}, "RPBE against r²SCAN+rVV10": {"on_each_member's_sign": {"agree": 0, "disagree": 2}, "on_each_pair's_order": {"agree": 0, "disagree": 0, "too_close_to_tell": 1}, "mean_difference": -0.295, "mean_absolute_difference_as_percent_of_the_mean_size": 163.9, "mean_absolute_difference_in_changes_between_members_as_percent_of_their_mean_size": null}}}]}